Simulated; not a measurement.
{"what": "The passage of one Ru atom through monolayer 1H-WSe₂ with no defect, at 4% biaxial tension.", "series": ["Metals through monolayer 1H-WSe₂ with no defect, at 4% biaxial tension (the metal changes)", "Ru through monolayer 1H-WSe₂ with no defect, under biaxial tension (the strain changes)"], "method": "Plane-wave PAW DFT in our DFT code, with a smooth cutoff about 450 eV, Gaussian smearing of 0.01 eV, a dipole correction and a search for lower electronic states at each minimum and top. Structures, and every value that names no other method, are from r²SCAN+rVV10 on Γ alone, at its own lattice constant. The values of HSE06+rVV10, rev-vdW-DF2, RPBE are single points at those structures, and not their own minima or saddles. HSE06's rVV10 has our DFT code's own fitted damping. RPBE has no dispersion. Each value under energies includes the change that r²SCAN+rVV10 gave on a Γ-centred 3×3 k-mesh. The periodic cell is neutral, with one guest, and the sheet free-standing, with no substrate, metal film or field. Energies are static, with no zero-point or thermal terms, and with collinear spin and no spin–orbit coupling.", "search": "The learned potential PET-MAD-S 1.6 proposed the structures: it dropped the atom on up to ten spots of each face (or of one, where they're alike) and put it at 16 random places in the sheet, all within 2.6 Å of the cell's middle, and relaxed 14 ways through, of which 1 had its minima relaxed in DFT. The minima and tops given here were then relaxed in r²SCAN+rVV10, with every atom free and the cell fixed, the tops by a climbing elastic band. The atom was also dropped on any of the usual sites that those lacked in r²SCAN+rVV10 itself. The path is the lowest over all those hops, which may be joined through copies by symmetry. Hops that looked far lower than the highest weren't climbed. No path was tried on which the atom stays behind in place of one of the sheet's, so a lower route may exist.", "lab_check": "The barriers are unchecked, as we found no measured one for a metal's passage through a known opening. Against related measurements, mostly on supported sheets or bulk crystals, r²SCAN+rVV10 missed two of our marks. Taking a top under the free atom's energy plus 0.3 eV as passable, it gave 4 of 5 reported outcomes (3 of them inferred with DFT's help), but not the only one that was blocked, Au at bilayer silica. For K on graphene it gave a binding 46% (0.46 eV) stronger, and a height just over 7% lower, than those on graphite, against marks of 25% and 7%. It met our marks on 6 bond lengths in graphene's holes (1.2% off on average; 4 are EXAFS fits of N-doped carbon powders) and on adatoms' sites and magnetism (5 of 6 right, but not Co's site).", "known_errors": "The search can miss a lower path or minimum. A second one, with other random starts and twice the effort, moved 5 of 58 random cases' barriers by over 0.1 eV: one down by 0.4 eV (53%), and four up by 8 to 14%. Another learned potential led DFT to a barrier over 0.1 eV lower in 2 of 27 (by 4 to 5%), and to such a deeper minimum in 1 of 28 (by 7% of its binding). Cells about twice as large moved 10 barriers by 0.05 eV on average (1.5% of their mean, but 45% of the smallest), and their binding energies by up to 7%, though the cases that depend most on the k-mesh weren't among them. In 4 cases VASP, on the same structures, differed by up to 0.02 eV in the barrier (at most 8%) and up to 0.13 eV in the binding energy (29% of that one).", "definitions": "A minimum counts if the guest has pulled none of the sheet's atoms from its place, or else only where no other was found. A landing is the lowest such one that an atom dropped from that side relaxed into, which can lie within the sheet, or at which the proposed paths stopped at over 2.2 Å from the middle on that side, if the way from there has the same top. A barrier is the path's top over that landing, so it leaves out the energy to get away again afterwards. The binding energy is the free atom's and the empty sheet's, less that of the deepest minimum that counts, which needn't lie on the path. A height is over the sheet's middle plane, as that lies about the atom. The solid metal is hcp Ru.", "empty_sheet": {"cell": "W27Se54", "unstrained_lattice_constant_A": 3.299, "faces_are_alike": true, "widest_straight_channel_radius_to_the_nuclei_A": 1.98, "cell_moment_muB": {"r²SCAN+rVV10": 0.0, "HSE06+rVV10": 0.0, "rev-vdW-DF2": 0.0, "RPBE": 0.0}, "highest_filled_and_lowest_empty_level_from_the_upper_vacuum_eV": {"r²SCAN+rVV10": [-5.41, -4.29], "HSE06+rVV10": [-5.66, -4.18]}}, "free_atom_moment_muB": {"r²SCAN+rVV10": 4.0, "HSE06+rVV10": 4.0, "rev-vdW-DF2": 4.0, "RPBE": 4.0}, "outcome": "A trap lies on the path, out of which the atom has to climb about 1.1 eV in r²SCAN+rVV10, more than the barrier from above.", "energies": {"barrier_from_above_eV": {"r²SCAN+rVV10": 0.39, "HSE06+rVV10": 0.52, "rev-vdW-DF2": 0.26, "RPBE": 0.43}, "binding_energy_eV": {"r²SCAN+rVV10": 3.14, "HSE06+rVV10": 2.73, "rev-vdW-DF2": 3.65, "RPBE": 2.39}, "top_over_the_free_atom_eV": {"r²SCAN+rVV10": -2.08, "HSE06+rVV10": -1.71, "rev-vdW-DF2": -2.48, "RPBE": -1.41}, "top_over_the_deepest_minimum_eV": {"r²SCAN+rVV10": 1.07, "HSE06+rVV10": 1.01, "rev-vdW-DF2": 1.17, "RPBE": 0.98}, "deepest_minimum_over_the_solid_metal_eV": {"r²SCAN+rVV10": 3.53}, "top_over_the_solid_metal_eV": {"r²SCAN+rVV10": 4.6}}, "agreement": {"barrier_from_above": "The 4 functionals span 0.26 eV (67% of r²SCAN+rVV10's value), and agree on the sign.", "binding_energy": "The 4 functionals span 1.26 eV (40% of r²SCAN+rVV10's value), and agree on the sign.", "top_over_the_free_atom": "The 4 functionals span 1.07 eV (51% of r²SCAN+rVV10's value), and agree on the sign."}, "landing_from_above": {"height_A": 2.68, "nearest_neighbours_A": {"Se": [2.4, 2.4, 2.4], "W": [2.66]}, "guest_hirshfeld_moment_muB": 1.53, "guest_bader_charge_e": 0.21, "largest_move_of_a_sheet_atom_A": 0.2, "cell_moment_muB": {"r²SCAN+rVV10": 2.0, "HSE06+rVV10": 2.0, "rev-vdW-DF2": 2.0, "RPBE": 2.0}, "highest_filled_and_lowest_empty_level_from_the_upper_vacuum_eV": {"r²SCAN+rVV10": [-4.88, -4.1], "HSE06+rVV10": [-5.07, -4.01]}}, "deepest_minimum": {"height_A": 1.25, "nearest_neighbours_A": {"W": [2.19, 2.86, 2.86], "Se": [2.38, 2.38, 2.79]}, "guest_hirshfeld_moment_muB": 0.0, "guest_bader_charge_e": -0.05, "sheet_bonds_opened": ["Se–W from 2.56 to 3.47 Å", "Se–W from 2.56 to 3.47 Å"], "largest_move_of_a_sheet_atom_A": 0.71, "cell_moment_muB": {"r²SCAN+rVV10": 0.0, "HSE06+rVV10": 0.0, "rev-vdW-DF2": 0.0, "RPBE": 0.0}, "highest_filled_and_lowest_empty_level_from_the_upper_vacuum_eV": {"r²SCAN+rVV10": [-5.28, -4.66], "HSE06+rVV10": [-5.55, -4.61]}}, "top_of_the_path": {"height_A": 2.16, "nearest_neighbours_A": {"Se": [2.34, 2.41, 2.51], "W": [2.34]}, "guest_hirshfeld_moment_muB": 1.36, "guest_bader_charge_e": 0.13, "sheet_bonds_opened": ["Se–W from 2.56 to 3.44 Å"], "largest_move_of_a_sheet_atom_A": 0.65, "cell_moment_muB": {"r²SCAN+rVV10": 2.0, "HSE06+rVV10": 2.0, "rev-vdW-DF2": 2.0, "RPBE": 2.0}, "highest_filled_and_lowest_empty_level_from_the_upper_vacuum_eV": {"r²SCAN+rVV10": [-4.97, -4.48], "HSE06+rVV10": [-5.23, -4.23]}, "energy_of_bending_the_sheet_alone_eV": 2.43}, "path": {"about": "From above to below, in r²SCAN+rVV10, without the finer mesh. Energies count from the landing from above, and the images' include the smearing's entropy.", "steps": [{"minimum_eV": 0.0, "height_A": 2.68, "nearest_neighbours_A": {"Se": [2.4, 2.4, 2.4], "W": [2.66]}}, {"hop": "climbed", "top_eV": 0.35, "images_height_A": [2.68, 2.47, 2.16, 1.64, 1.25], "images_eV": [0.0, 0.18, 0.35, -0.11, -0.77], "images_cell_moment_muB": [2.0, 2.0, 2.0, 0.0, 0.0]}, {"minimum_eV": -0.77, "height_A": 1.25, "nearest_neighbours_A": {"W": [2.19, 2.86, 2.86], "Se": [2.38, 2.38, 2.79]}}, {"hop": "climbed", "top_eV": "at one of its ends", "images_height_A": [1.25, 1.05, 0.57, 0.35, -0.0], "images_eV": [-0.77, -0.3, -0.46, -0.3, -0.1], "images_cell_moment_muB": [0.0, 0.0, 0.0, 2.0, 2.0], "its_dips_relaxed": [{"minimum_eV": -0.46, "height_A": 0.54, "nearest_neighbours_A": {"W": [2.33, 2.5, 2.56], "Se": [2.47, 2.49, 2.51, 2.59]}}]}, {"minimum_eV": -0.1, "height_A": -0.0, "nearest_neighbours_A": {"W": [2.45, 2.45, 2.45], "Se": [2.56, 2.56, 2.57, 2.57, 2.57, 2.57]}}, {"hop": "climbed", "top_eV": "at one of its ends", "images_height_A": [-0.0, -0.33, -0.42, -0.79, -1.25], "images_eV": [-0.1, -0.29, -0.39, -0.24, -0.77], "images_cell_moment_muB": [2.0, 2.0, 0.0, 0.0, 0.0], "its_dips_relaxed": [{"minimum_eV": -0.42, "height_A": -0.43, "nearest_neighbours_A": {"W": [2.25, 2.51, 2.51], "Se": [2.5, 2.5, 2.63, 2.71]}}]}, {"minimum_eV": -0.77, "height_A": -1.25, "nearest_neighbours_A": {"W": [2.19, 2.86, 2.86], "Se": [2.38, 2.38, 2.79]}}, {"hop": "a copy of another by symmetry", "top_eV": 0.35, "images_height_A": [-1.25, -1.64, -2.16, -2.47, -2.68], "images_eV": [-0.77, -0.11, 0.35, 0.18, 0.0], "images_cell_moment_muB": [0.0, 0.0, 2.0, 2.0, 2.0]}, {"minimum_eV": 0.0, "height_A": -2.68, "nearest_neighbours_A": {"Se": [2.4, 2.4, 2.4], "W": [2.66]}}]}, "structures": {"about": "Cartesian positions in Å, from r²SCAN+rVV10, of the guest and of 24 of the sheet's atoms about its way.", "cell": [[15.44, 8.914, 0.0], [-15.44, 8.914, 0.0], [0.0, 0.0, 17.0]], "empty": ["W 3.43 1.98 0.00", "W 0.00 1.98 0.00", "Se 1.72 0.99 1.62", "Se 1.72 0.99 -1.62", "Se 0.00 3.96 1.62", "Se 0.00 3.96 -1.62", "W -3.43 -3.96 0.00", "Se -1.72 -4.95 1.62", "Se -1.72 -4.95 -1.62", "W 0.00 -3.96 0.00", "W -1.72 -0.99 0.00", "Se 0.00 -1.98 1.62", "Se 0.00 -1.98 -1.62", "W 1.72 -0.99 0.00", "Se 3.43 -1.98 1.62", "Se 3.43 -1.98 -1.62", "W -5.15 -0.99 0.00", "Se -3.43 -1.98 1.62", "Se -3.43 -1.98 -1.62", "Se -5.15 0.99 1.62", "Se -5.15 0.99 -1.62", "W -3.43 1.98 0.00", "Se -1.72 0.99 1.62", "Se -1.72 0.99 -1.62"], "landing_from_above": ["Ru -1.72 -0.99 2.79", "W 3.44 1.99 0.00", "W 0.04 1.99 0.02", "Se 1.74 1.01 1.64", "Se 1.72 0.99 -1.62", "Se 0.02 3.99 1.62", "Se 0.00 3.96 -1.62", "W -3.42 -4.00 0.02", "Se -1.72 -4.98 1.64", "Se -1.72 -4.96 -1.62", "W -0.01 -4.00 0.02", "W -1.72 -0.99 0.13", "Se 0.15 -2.07 1.73", "Se -0.04 -1.96 -1.53", "W 1.75 -0.96 0.02", "Se 3.47 -1.98 1.62", "Se 3.42 -1.98 -1.62", "W -5.18 -0.96 0.02", "Se -3.58 -2.07 1.72", "Se -3.40 -1.96 -1.53", "Se -5.17 1.00 1.64", "Se -5.15 0.99 -1.62", "W -3.47 1.99 0.02", "Se -1.71 1.17 1.72", "Se -1.72 0.95 -1.53"], "deepest_minimum": ["Ru -0.63 -0.37 1.39", "W 3.43 1.98 0.08", "W -0.04 2.18 0.23", "Se 1.76 1.01 1.78", "Se 1.63 0.94 -1.38", "Se 0.03 4.19 1.73", "Se 0.00 3.97 -1.58", "W -3.46 -3.99 -0.07", "Se -1.75 -4.99 1.59", "Se -1.68 -4.96 -1.64", "W 0.05 -4.08 0.05", "W -1.95 -1.13 -0.19", "Se 0.47 -2.39 1.96", "Se 0.06 -2.04 -1.47", "W 1.87 -1.12 0.23", "Se 3.64 -2.07 1.73", "Se 3.44 -1.98 -1.58", "W -5.19 -1.00 -0.07", "Se -3.51 -2.03 1.55", "Se -3.64 -2.10 -1.84", "Se -5.20 0.98 1.59", "Se -5.14 1.02 -1.64", "W -3.50 2.08 0.05", "Se -1.84 1.60 1.96", "Se -1.73 1.07 -1.47"], "top_of_the_path": ["Ru -1.58 -0.77 2.28", "W 3.44 1.98 0.03", "W 0.06 2.07 0.14", "Se 1.77 1.01 1.71", "Se 1.69 1.00 -1.53", "Se 0.05 4.10 1.67", "Se 0.00 3.95 -1.58", "W -3.47 -4.02 -0.03", "Se -1.73 -4.98 1.60", "Se -1.72 -4.96 -1.64", "W 0.03 -4.01 0.00", "W -1.84 -1.29 0.00", "Se 0.31 -2.19 1.79", "Se 0.04 -1.98 -1.55", "W 1.80 -0.98 0.09", "Se 3.54 -2.01 1.64", "Se 3.44 -1.97 -1.61", "W -5.18 -0.99 0.01", "Se -3.62 -2.11 1.69", "Se -3.56 -2.06 -1.68", "Se -5.18 0.99 1.65", "Se -5.11 1.01 -1.59", "W -3.48 2.07 0.10", "Se -1.75 1.55 1.96", "Se -1.70 0.90 -1.34"]}, "run_times": ["relaxation with r²SCAN+rVV10 in our DFT code (3 atoms): 8 s on 8 vCPUs (AMD EPYC).", "starting structures, relaxed by the learned potential PET-MAD-S 1.6 (81 atoms): 47 s on 4 vCPUs (AMD EPYC).", "r²SCAN+rVV10 relaxations in our DFT code, with searches for lower electronic states, 10 runs (81 to 82 atoms): 143 to 948 s each on 16 vCPUs (AMD EPYC, Intel Xeon).", "a search for resting places and paths, by the learned potential PET-MAD-S 1.6 (82 atoms): 1,438 s on 8 vCPUs (AMD EPYC).", "r²SCAN+rVV10 climbing elastic band in our DFT code, with a search for lower electronic states at its top, 3 runs (82 atoms): 1,462 to 2,288 s each on 16 vCPUs (AMD EPYC).", "single points in our DFT code, with searches for lower electronic states, by r²SCAN+rVV10, rev-vdW-DF2, RPBE, 5 runs (1 to 82 atoms): 30 to 980 s each on 16 vCPUs (AMD EPYC, Intel Xeon).", "HSE06+rVV10 single point in our DFT code, started from r²SCAN+rVV10's, with searches for lower electronic states, 5 runs (1 to 82 atoms): 26 to 85 s each on one H200.", "single points in our DFT code, with searches for lower electronic states, by r²SCAN+rVV10 (81 atoms): 249 s on 16 vCPUs (AMD EPYC).", "r²SCAN+rVV10 relaxation of the solid metal in our DFT code (2 atoms): 10 s on 8 vCPUs (AMD EPYC)."]}